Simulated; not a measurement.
{"formula": "Al2WO6", "space_group": "P4_2/mnm", "property": "core-level binding energy in X-ray photoemission", "of": {"line": "Al 2p3/2"}, "method": {"name": "HSE06 without the valence electrons' spin–orbit coupling, with a core electron taken out of one atom in a supercell of 72 atoms, and the valence electrons relaxed (ΔSCF)", "program": "dft", "known_error": "In our tests without moments, this calculation in HSE06 missed 25 measured lines of B to Ti by 0.45 eV on average, mostly on the low side."}, "notes": ["The hole leaves the supercell charged. The DFT code adds 0.52 eV for its periodic images, with the electrons' permittivity of 4.3 to 4.8 that it gives in r²SCAN.", "Counted from the valence band's top, an energy tells as much of that top as of the atom's charge, and a spectrum that is counted from the Fermi level would lie higher.", "The energies are the calculation's own, with no measured line to set their scale. In the supercell, the DFT code's search for a lower state of the electrons was off. Satellites, vibrations and surfaces are left out.", "The remaining notes are on the crystal's structure and ground state.", "The gap in r²SCAN is typically 20 to 30% too narrow, by our tests."], "structure": {"cell": {"a": 4.486, "c": 8.604}, "sites": [["Al", "4e", 0, 0, 0.3359], ["W", "2a", 0, 0, 0], ["O", "4f", 0.3048, 0.3048, 0], ["O", "8j", 0.3017, 0.3017, 0.3338]], "relaxed_in": "r²SCAN", "starting_structure": "a calculated one from the Alexandria database"}, "values": {"binding_energy_from_the_valence_band_top_eV": 71.49, "counted_from": "the valence band's top"}, "ground_state": {"method": "r²SCAN", "program": "dft", "energy_above_hull_meV_per_atom": 13, "magnetic_order": "none"}, "notes_on_the_results": {"notes": ["The same calculation in plain r²SCAN gives 73.83 eV. Part of that difference is the core's own, and alike in all of the element's crystals."]}, "run_times": {"this_property": ["HSE06 single point (18 atoms, 36 k-points): 11 s on 16 vCPUs (AMD EPYC).", "r²SCAN DFPT permittivity and Born charges with their ground state (18 atoms, 100 k-points, further k-points of its own for the field's response): 19 s on 16 vCPUs (AMD EPYC).", "pydefect, image-charge correction: 1 s on 4 vCPUs (AMD EPYC).", "HSE06 ΔSCF core-level binding energy from a ground state and a spin-polarised core-hole run (72 atoms, 9 k-points): 11 min on 16 vCPUs (Intel Xeon).", "r²SCAN single point (18 atoms, 36 k-points): 6 s on 4 vCPUs (AMD EPYC).", "r²SCAN ΔSCF core-level binding energy from a ground state and a spin-polarised core-hole run (72 atoms, 9 k-points): 47 s on 16 vCPUs (AMD EPYC).", "Together these used 3.3 vCPU-hours."]}}